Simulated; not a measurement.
{"formula": "Sc4Cu2AgAl", "space_group": "R-3m", "property": "electric field gradients and quadrupole couplings", "method": {"name": "r²SCAN", "program": "dft", "known_error": "In our tests on 74 crystals, 83 quadrupole couplings of various elements lay typically 10% from the measured ones, and within 25% four times in five, though small ones can be far off."}, "notes": ["The gradients are for atoms at rest. Vzz is the tensor's principal value of largest size. A coupling is the size of eQVzz/h, for the isotope's tabulated quadrupole moment Q (Stone, IAEA, INDC(NDS)-0833, 2021). A site's number counts its element's sites in the structure's order."], "caution": "Some of these results are doubtful; see the notes after them.", "values": {"sites": {"Sc1": {"Vzz_1e21_V_per_m2": 0.15, "asymmetry": 0.0, "isotope": "45Sc", "quadrupole_coupling_size_MHz": 0.815, "highest_NQR_line_MHz": 0.175}, "Sc2": {"Vzz_1e21_V_per_m2": -0.26, "asymmetry": 0.0, "isotope": "45Sc", "quadrupole_coupling_size_MHz": 1.38, "highest_NQR_line_MHz": 0.296}, "Cu": {"Vzz_1e21_V_per_m2": 0.43, "asymmetry": 0.0, "Vzz_axis": "along c (towards a neighbouring Sc)", "isotope": "63Cu", "quadrupole_coupling_size_MHz": 2.28, "highest_NQR_line_MHz": 1.14}, "Ag": {"Vzz_1e21_V_per_m2": -0.42, "asymmetry": 0.0}, "Al": {"Vzz_1e21_V_per_m2": -0.48, "asymmetry": 0.0, "isotope": "27Al", "quadrupole_coupling_size_MHz": 1.69, "highest_NQR_line_MHz": 0.507}}}, "structure": {"cell": {"a": 4.693, "c": 23.162}, "sites": [["Sc", "6c", 0, 0, 0.124], ["Sc", "6c", 0, 0, 0.375], ["Cu", "6c", 0, 0, 0.2435], ["Ag", "3a", 0, 0, 0], ["Al", "3b", 0, 0, 0.5]], "relaxed_in": "r²SCAN", "starting_structure": "a calculated one from the Alexandria database"}, "ground_state": {"method": "r²SCAN", "program": "dft", "energy_above_hull_meV_per_atom": 27, "magnetic_order": "none"}, "notes_on_the_results": {"notes": ["By Löwdin's projections, Cu's d orbitals hold 9.69 electrons, and dxy + dx²−y² − (dxz + dyz)/2 − dz² is 0.00, with z along the axis of Vzz. These counts move charge from anions to cations, so they compare only between sites with like neighbours, and to about 0.03 electron. A positive imbalance makes Vzz more positive, but uneven p orbitals, which aren't counted, often outweigh it.", "At Sc1, Sc2, Ag and Al, a coarser mesh of k-points may change the gradient by up to a quarter, or by 0.04 × 10²¹ V/m² where it is small."]}, "run_times": {"this_property": ["r²SCAN single point with electric field gradients, 2 runs (8 atoms): 11 s (1,372 k-points) and 15 s (2,916 k-points) on 16 vCPUs (AMD EPYC).", "r²SCAN single point (8 atoms, 784 k-points): 25 s on 4 vCPUs (AMD EPYC).", "Together these used 8.6 vCPU-minutes."]}}